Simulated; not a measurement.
{"formula": "CsPbBr3", "space_group": "Pnma", "property": "the elastic constants, and the bulk, shear and Young's moduli", "method": {"name": "small strains, starting from the crystal as relaxed in revTPSS", "program": "VASP 6.6.1", "run_in": "revTPSS", "as_run": ["VASP strained the relaxed crystal, in revTPSS."], "in_general": "The cell is strained slightly along each independent direction, its atoms are relaxed, and the elastic constants are read from the stresses, in the ground state's own method and magnetic order. The moduli are Hill's means for a dense polycrystal at 0 K. They say how a perfect crystal gives at first, and nothing of when it yields or breaks. Our DFT code, VASP or ABINIT gives the forces and stresses, and our own scripts fit the constants to them. Outside our DFT code they also relax the atoms, and they correct VASP's stress for its cutoff."}, "notes": ["VASP strained the relaxed crystal, in revTPSS."], "values": {"bulk_modulus_in_GPa": 17, "shear_modulus_in_GPa": 7, "Young's_modulus_in_GPa": 18}, "structure": {"cell": {"a": 8.504, "b": 11.83, "c": 8.164}, "sites": [["Cs", "4c", 0.0603, 0.25, 0.4811], ["Pb", "4a", 0, 0, 0], ["Br", "4c", 0.4869, 0.25, 0.5686], ["Br", "8d", 0.2066, 0.5365, 0.7034]], "relaxed_in": "revTPSS", "starting_structure": "a measured one from the Crystallography Open Database"}, "notes_on_the_results": {"notes": ["Elastic constants in GPa (atoms relaxed under strains of about 1%, x along a and y in the plane of a and b): C₁₁ = 27.3, C₁₂ = 9.5, C₁₃ = 15.9, C₂₂ = 34.3, C₂₃ = 11.5, C₃₃ = 19.3, C₄₄ = 5.1, C₅₅ = 12.0, C₆₆ = 6.0.", "A polycrystal, by Hill's mean: bulk modulus 17.0 GPa, shear modulus 6.7 GPa, Young's modulus 17.8 GPa, Poisson's ratio 0.33."]}, "run_times": {"this_calculation": ["The learned potential PET-OMat, finite-difference Hessian to precondition DFT's relaxation, 7 runs (20 atoms): 8 to 9 s each on 4 vCPUs (Intel Xeon), summing to 58 s.", "VASP, revTPSS relaxation in a fixed cell for the elastic constants, 7 runs (20 atoms, 24 k-points): from 5.1 min (2 steps) to 13 min (3 steps) on 16 vCPUs, summing to 62 min.", "Together these used 16 vCPU-hours."]}}